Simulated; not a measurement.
{"formula": "HfTiSe4", "space_group": "P2/m", "property": "Seebeck coefficient against doping and temperature", "of": {"carriers": "holes"}, "method": {"name": "Boltzmann equation at a constant relaxation time, on r²SCAN's bands with spin–orbit coupling and without rVV10", "program": "The DFT code and BoltzTraP2 26.3.1", "known_error": "In our tests on six undoped semimetals at 300 K, it had the wrong sign in four, and missed the measured coefficients by 9 to 177 μV/K. In later tests with the DFT code on ScAs and WSi₂, whose bands overlap by over 1 eV, it had the right signs, and missed their small coefficients by up to 7 μV/K. In our tests on 18 doped crystals with gaps under 1 eV in r²SCAN, it missed 76 measured coefficients by 24 μV/K in the median, and nine in ten by under 100."}, "notes": ["BoltzTraP2 interpolated the bands from 624 k-points that symmetry leaves distinct, and misses further points near the edges by about 1 meV.", "Each mass is that of one parabolic band with as many holes and the same conductivity or Seebeck coefficient. Those are of the holes alone, and count the undoped crystal's own among them.", "The values without an axis are for grains of all orientations side by side. In so low a symmetry the axes are the conductivity's principal ones, which are found anew at each doping and temperature.", "While one sign of carrier conducts, the coefficient depends on how the relaxation time changes with energy, and not on its length. The second set of values has scattering in proportion to the density of states, which in doped crystals missed measurements by more, nearly always falling short, and sometimes had the wrong sign. Among undoped semimetals it had the measured sign in CoSi, NbP, NbAs, TaAs and ScAs, but on r²SCAN's bands not in Fe₂VAl.", "Doping only moves the Fermi level in the static crystal's bands, which is crude at 10²¹ per cm³. Phonon drag and polarons are left out, and whether the crystal can be so doped or so heated isn't calculated."], "caution": "Some of these results are doubtful; see the notes after them.", "values": {"net_doping_per_cm3": [1e+18, 1e+19, 1e+20, 1e+21], "seebeck_coefficient_microvolt_per_K": {"300 K": [11, 24, 74, 27], "600 K": [14, 21, 72, 55], "900 K": [16, 19, 50, 79]}, "seebeck_coefficient_with_scattering_by_density_of_states_microvolt_per_K": {"300 K": [66, 62, 21, 9], "600 K": [61, 60, 48, 19], "900 K": [61, 61, 57, 30]}, "seebeck_coefficient_by_axis_microvolt_per_K": {"best conducting": {"300 K": [-11, 4, 70, 27], "600 K": [-22, -15, 47, 54], "900 K": [-25, -22, 14, 77]}, "second": {"300 K": [36, 46, 67, 27], "600 K": [32, 37, 75, 54], "900 K": [24, 27, 54, 77]}, "third": {"300 K": [7, 33, 124, 29], "600 K": [110, 116, 151, 58], "900 K": [140, 141, 150, 85]}}, "conductivity_over_relaxation_time_1e18_per_ohm_m_s": {"300 K": [4.7, 4.8, 9.2, 51], "600 K": [9.9, 10, 12, 50], "900 K": [17, 17, 18, 49]}, "conductivity_over_relaxation_time_by_axis_1e18_per_ohm_m_s": {"best conducting": {"300 K": [7.0, 7.1, 13, 59], "600 K": [14, 14, 16, 59], "900 K": [23, 23, 24, 58]}, "second": {"300 K": [6.2, 6.4, 12, 58], "600 K": [12, 13, 15, 57], "900 K": [20, 20, 22, 57]}, "third": {"300 K": [0.97, 0.99, 2.7, 35], "600 K": [3.1, 3.1, 4.5, 34], "900 K": [6.5, 6.6, 7.9, 32]}}, "undoped_seebeck_coefficient_microvolt_per_K": {"300 K": 9, "600 K": 13, "900 K": 15}, "undoped_seebeck_coefficient_with_scattering_by_density_of_states_microvolt_per_K": {"300 K": 67, "600 K": 61, "900 K": 62}, "undoped_seebeck_coefficient_by_axis_microvolt_per_K": {"best conducting": {"300 K": -13, "600 K": -23, "900 K": -26}, "second": {"300 K": 35, "600 K": 31, "900 K": 23}, "third": {"300 K": 4, "600 K": 109, "900 K": 140}}, "undoped_conductivity_over_relaxation_time_1e18_per_ohm_m_s": {"300 K": 4.7, "600 K": 9.9, "900 K": 17}, "undoped_conductivity_over_relaxation_time_by_axis_1e18_per_ohm_m_s": {"best conducting": {"300 K": 7.0, "600 K": 14, "900 K": 23}, "second": {"300 K": 6.1, "600 K": 12, "900 K": 20}, "third": {"300 K": 0.97, "600 K": 3.1, "900 K": 6.5}}, "undoped_carriers_of_each_sign_per_cm3": {"300 K": 3e+19, "600 K": 8.2e+19, "900 K": 1.7e+20}, "fermi_level_below_the_valence_band_top_eV": {"300 K": [0.09, 0.09, 0.16, 0.44], "600 K": [0.12, 0.12, 0.16, 0.43], "900 K": [0.14, 0.15, 0.17, 0.42]}, "conductivity_mass_in_electron_masses": {"300 K": [0.25, 0.26, 0.32, 0.56], "600 K": [0.34, 0.34, 0.37, 0.56], "900 K": [0.42, 0.42, 0.43, 0.58]}, "seebeck_mass_in_electron_masses": {"300 K": [0.43, 0.44, 0.6, 0.91], "600 K": [0.61, 0.62, 0.67, 0.93], "900 K": [0.74, 0.74, 0.76, 0.95]}, "highest_power_factor_over_relaxation_time_1e10_W_per_m_K2_s": {"300 K": 5.6, "600 K": 16, "900 K": 31}, "doping_at_that_power_factor_per_cm3": {"300 K": 2e+20, "600 K": 5e+20, "900 K": 1e+21}, "seebeck_coefficient_at_that_power_factor_microvolt_per_K": {"300 K": 64, "600 K": 76, "900 K": 79}, "overlap_of_these_bands_eV": 0.09}, "structure": {"cell": {"a": 6.129, "b": 3.657, "c": 6.335, "beta": 90.04}, "sites": [["Hf", "1a", 0, 0, 0], ["Ti", "1f", 0, 0.5, 0.5], ["Se", "2m", 0.2472, 0, 0.3429], ["Se", "2n", 0.2543, 0.5, 0.8241]], "relaxed_in": "r²SCAN+rVV10", "starting_structure": "a calculated one from the Materials Project"}, "ground_state": {"method": "r²SCAN+rVV10", "program": "dft", "energy_above_hull_meV_per_atom": 15, "magnetic_order": "none"}, "notes_on_the_results": {"notes": ["The undoped crystal's own electrons and holes change the coefficient by 10 μV/K or more up to 10¹⁹ per cm³ at 300 K, up to 10²⁰ at 600 K and up to 10²⁰ at 900 K, and the second set's often at heavier doping and lower temperature too. Those values hang on the overlap, and on giving electrons and holes the same relaxation time. r²SCAN can close a real gap. HSE06 gives these bands a gap of 0.27 eV.", "The bands have an overlap of 0.09 eV, against a gap of 0.08 eV without spin–orbit coupling. A narrow gap or an overlap can change much with the method, and these results with it.", "Within 0.3 eV of their top, the valence bands have maxima at Γ (one valley) and at Γ (one valley, 0.09 eV lower).", "The undoped values hang on the overlap, and the coefficient above all on the assumption that electrons and holes have the same relaxation time.", "The highest power factor is sought among the dopings of 10¹⁷ to 10²¹ per cm³ that give the coefficient the carriers' own sign, and leave the Fermi level within 0.5 eV of the overlap. At 900 K it is still rising at one of those limits. At 300, 600 and 900 K its coefficient is under 100 μV/K in size, so the carriers' own conduction of heat would leave a poor thermoelectric.", "The remaining notes are on the crystal's structure and ground state.", "In r²SCAN+rVV10, a gap as narrow as this crystal's is often half the real one, or less.", "Spin–orbit coupling takes the ground state's density of states at the Fermi level from 0.00 to 0.05 per eV per atom."]}, "run_times": {"this_property": ["r²SCAN single point, 2 runs (6 atoms): 7 s (60 k-points) and 22 s (576 k-points) on 4 vCPUs (AMD EPYC).", "r²SCAN single point with band energies (6 atoms, 320 k-points, bands at 435 k-points): 12 s on 16 vCPUs (AMD EPYC).", "r²SCAN single point with band energies (6 atoms, 320 k-points, bands at 37 k-points): 22 s on 4 vCPUs (AMD EPYC).", "r²SCAN+SOC single point with band energies, 4 runs (6 atoms, 360 k-points): from 10 s (bands at 25 k-points) to 33 s (bands at 78 k-points) on 16 vCPUs, summing to 89 s.", "BoltzTraP2, band interpolation and Boltzmann transport (6 atoms, 7 bands, 624 irreducible k-points): 30 s on 4 vCPUs (Intel Xeon).", "BoltzTraP2, band interpolation and search for valleys (6 atoms, 7 bands, 624 irreducible k-points): 26 s on 4 vCPUs (Intel Xeon).", "Together these used 34 vCPU-minutes."]}}